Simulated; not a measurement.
{"formula": "Pb2US4Br", "space_group": "C2/m", "property": "magnetic ground state among collinear orders", "method": {"name": "r²SCAN+rVV10", "program": "dft", "known_error": "On compounds of Ce, Yb and the actinides in our tests, it told rightly whether a magnet has a net moment or is an antiferromagnet in 29 of 41, and gave moments to 30 of 43 that have no magnetic order. Its competing phases and elements may have used any of our builds. Put on one zero, their energies agreed within 0.13 meV per atom in nine of ten, but about one magnetic run in fifty ended in another state."}, "notes": ["The moments are spins alone, and a site's is that within a sphere whose radius is about 0.4 of its atom's shortest bond.", "A label such as S1 counts that element's sites, in the structure's order.", "The values with spin–orbit coupling rest on a further run, with no atom moved and the spins started along c. All the others leave it out. A small change in an actinide's spin doesn't show that the coupling matters little.", "A partly filled 5f shell has several states in r²SCAN, and a calculation can end in one that is up to 0.1 eV per atom above the lowest, with another gap and another ranking of the magnetic orders.", "The moments on uranium are the spins alone, without the orbital moment, which opposes the spin and is usually as large or larger. The real moments on uranium, and their order, may be quite different, or they may vanish.", "r²SCAN puts the filled 5f levels of uranium too high and the empty ones too low, so the real gap may be much wider than r²SCAN's.", "With spin–orbit coupling a gap in r²SCAN+rVV10 is usually too narrow, so it needn't be nearer the real one than the gap without."], "caution": "Some of these results are doubtful; see the notes after them.", "values": {"magnetic_order": "antiferromagnetic", "kind_of_order_is_decided_in_this_method": true, "net_moment_μB_per_formula_unit": 0.0, "site_moments_μB": {"U": [1.2, -1.2], "S1": [0.06, -0.06]}, "with_spin_orbit": {"sizes_of_spin_moments_μB": {"U": 1.08}}, "without_it_on_the_same_k_points": {"sizes_of_spin_moments_μB": {"U": 1.2}}, "list_of_orders": [{"order": "the ground state's order (spins opposed in all of the U–U pairs at 4.08 Å, half at 6.78 Å and half at 8.56 Å)", "energy_meV_per_magnetic_atom": -5.3}, {"order": "parallel spins", "energy_meV_per_magnetic_atom": 0}, {"order": "spins opposed in none of the U–U pairs at 4.08 Å, none at 6.78 Å and all at 8.56 Å", "energy_meV_per_magnetic_atom": 0.0}, {"order": "spins opposed in none of the U–U pairs at 4.08 Å, all at 6.78 Å and none at 8.56 Å", "energy_meV_per_magnetic_atom": 0.0}]}, "structure": {"cell": {"a": 12.94, "b": 4.077, "c": 8.981, "beta": 117.4}, "sites": [["Pb", "4i", 0.2014, 0, 0.6954], ["U", "2a", 0, 0, 0], ["S", "4i", 0.1511, 0, 0.3125], ["S", "4i", 0.3857, 0, 0.047], ["Br", "2d", 0, 0.5, 0.5]], "relaxed_in": "r²SCAN+rVV10", "starting_structure": "a calculated one from the Alexandria database"}, "ground_state": {"method": "r²SCAN+rVV10", "program": "dft", "energy_above_hull_meV_per_atom": 15}, "notes_on_the_results": {"notes": ["By their coarse meshes of k-points, the list's energies can be several meV off.", "The crystal's strongest bonds, judged by their lengths, formed layers before its relaxation, and now form a three-dimensional network.", "Spins are opposed in all of the U–U pairs at 4.08 Å. The spins form alternating (1 1 −1) layers, 3.7 Å apart.", "This is the lowest state found from ten collinear starts. The list's distances and energies, per U, are from rougher runs with fewer k-points, on the structure relaxed from parallel spins. With the full k-points, and relaxed only where that promised a gain, this state lies 5.3 meV per U below parallel spins. Relaxing this order promised next to no gain, so its structure is the one to which the parallel start relaxed. The list leaves out further states, from +0.2 up."]}}